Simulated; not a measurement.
{"film": "amorphous InGaZnO₄", "defect": "one added H", "method": "Plane-wave PAW DFT in VASP 6.6.1, with the potentials In_d, Ga_d_GW, Zn, O and H, at 450 eV, in a periodic amorphous cell of about 72 metal atoms, made self-consistent at the one k-point (¼, ¼, ¼). Each run begins with a rough one in PBEsol, which in a charged cell gives a BRMIX warning, as it starts from neutral atoms. Every run is a single point at a structure that r²SCAN relaxed in our DFT code, in a cell that a learned potential had quenched. A defect's structure is a minimum from a search about one site. It needn't be the lowest there, nor its charge the stable one. The cell has one defect for about 100 O, and a uniform background cancels any charge. Its O are matched to the perfect film's by the least movement, which also names any vacant site, and a distance from the defect is from the nearest of that site and its H. r²SCAN and LAK are meta-GGAs, and HSE06 is a screened hybrid. A quadrupole coupling, as NMR sees it, is C_Q = eQV_zz/h, where V_zz is the largest principal value in size of the electric field gradient at the nucleus, with the atoms at rest and no spin. η is that tensor's asymmetry, from 0 to 1, and near 1 the sign of C_Q means little. Q is 2.85783 for ²H, −25.58 for ¹⁷O, 772 for ¹¹⁵In, 107 for ⁷¹Ga and 122 for ⁶⁷Zn, in mb (Pyykkö, Mol. Phys. 116, 1328, 2018), the last good to 8%. The cores are frozen, so their polarisation is left out. The atoms described are any H, any hydroxyl's O, the nearest metal to any H on metal and, where electrons are trapped, the nearby metal or pair of metals whose spheres gain most s electrons in r²SCAN. Beside an H, those must also match the metals that hold the electrons in our DFT code. If that leaves no O or no metal, the most changed one is added, which is that within 4 Å whose 1s level the defect moves most, up or down. In, Ga and Zn count as bonded to O within 2.65, 2.35 and 2.5 Å, and to H within 2.45, 2.2 and 2.25, and H to O within 1.3.", "film's_making": "The film is modelled by 8 cubic, periodic and stoichiometric cells of 168 atoms, with no surface and no hydrogen of their own. A learned potential cooled each from a melt, at 10 K/ps from 1,900 to 700 K, at no pressure. r²SCAN relaxed the cells to zero pressure, though a cube keeps a shear stress of about 1 GPa, and aged them: it put a vacancy (neutral, and +2) or a proton at each O, or a hydride beside each metal atom, relaxed, undid that and relaxed again, and kept any form that was over 0.04 eV lower with no O–O or metal–metal bond. A wider search can still find lower ones. A sputtered or ALD film isn't made so, and its structure may differ.", "known_errors": "Against PySCF's r²SCAN with all electrons in 11 small molecules, the gradients at In, Ga and Zn were on average 10 to 12% too small with the usual potentials, and 2 to 4% with semicore ones, which free the next s and p shells. With either they were about 4% too small at O, and 3% too large at H. In four cells of amorphous InGaZnO₄, semicore potentials raised In's by 10%, Ga's by 9% and Zn's by 4%. No value here is corrected for that. In five defects' cells with the usual potentials, a cutoff of 600 eV or four k-points moved an element's in r²SCAN by under 1% on average. No larger cell was tried, and no second code has repeated a film.", "lab_check": "Against seven measured couplings of Zn, Ga and O in crystalline oxides and hydroxides, r²SCAN's median miss was 20%, which misses our bar of 15%, LAK's 20% and HSE06's 18%. r²SCAN's were 20 to 26% too small at three Ga, 43% at the one Zn, and up to 17% too large at three O. With semicore potentials, which we tried afterwards, its median miss was 18%. We found none at In or H, or in a film.", "series": "Quadrupole couplings: added H atoms in amorphous InGaZnO₄", "cell": {"name": "cell 4, site 106, from a later search", "atoms_with_no_defect": "In24 Ga24 Zn24 O96", "side_Å": 12.96, "film's_density_g/cm³": 5.84}, "charge": "−1", "hydrogen_is": "H on metal", "atoms_within_4_Å_of_the_defect_or_described_below,_by_their_numbers_in_this_cell,_xyz_in_Å": "H 168: 0.00 0.00 0.00; Ga 34: 0.64 1.04 1.14; Zn 63: -0.31 -0.34 -1.66; O 106: 1.47 -0.58 1.95; O 165: 0.61 2.51 -0.05; Zn 60: 0.02 -1.91 1.87; O 129: -2.08 -1.29 -1.23; O 103: -0.07 -2.83 0.06; O 113: -0.78 1.59 2.29; O 94: -0.88 1.38 -2.49; O 111: 1.27 -0.85 -2.62; O 81: -1.79 -1.36 2.15; Ga 38: 0.19 2.71 -1.81; Ga 36: -2.25 0.42 2.42; Zn 67: 3.07 -1.28 1.09; Zn 71: -3.54 -0.32 -0.18; O 90: -3.26 1.07 1.03; O 147: 1.75 2.06 2.35; O 108: 2.69 -2.31 -0.53; Ga 43: -1.67 -3.11 -0.77", "about_this_form": ["This form came from a search for H on metal, which usually isn't the lowest at this charge: in r²SCAN a hydroxyl beside a metal–metal bond is often lower.", "The film doesn't go back once this defect is undone, so its changes include a lasting rearrangement."], "nuclei": [{"nucleus": "²H of atom 168", "is": "an H on metal", "neighbours_(and_how_many_O_each_metal_has)": "Ga at 1.67 Å (4 O), Zn at 1.72 Å (3 O); nearest O at 2.51 and 2.58 Å", "C_Q_MHz": {"r²SCAN": 0.082, "LAK": 0.085, "HSE06": 0.085}, "η": {"r²SCAN": 0.15, "LAK": 0.16, "HSE06": 0.15}}, {"nucleus": "¹⁷O of atom 165", "is": "the most changed O within 4 Å", "neighbours_(and_how_many_O_each_metal_has)": "Ga at 1.82 Å (4 O), Ga at 1.89 Å (4 O), In at 2.12 Å (6 O)", "from_the_defect_Å": 2.58, "in_the_perfect_film": "Ga at 1.81 Å (4 O), Ga at 1.82 Å (4 O), In at 2.15 Å (6 O)", "moved_from_there_Å": 0.25, "in_the_perfect_film_in_r²SCAN": {"C_Q_MHz": 5.3, "η": 0.5}, "C_Q_MHz": {"r²SCAN": 5.12, "LAK": 4.76, "HSE06": 5.31}, "η": {"r²SCAN": 0.75, "LAK": 0.78, "HSE06": 0.74}}, {"nucleus": "⁷¹Ga of atom 34", "is": "the nearest metal to an H on metal", "neighbours": "O at 1.89, 1.91, 1.94 and 1.99 Å; H at 1.67 Å; nearest metal Ga at 2.88 Å", "from_the_defect_Å": 1.67, "in_the_perfect_film": "O at 1.81, 1.81, 1.86 and 1.87 Å; nearest metal Ga at 2.85 Å", "moved_from_there_Å": 0.34, "in_the_perfect_film_in_r²SCAN": {"C_Q_MHz": 17.2, "η": 0.66}, "C_Q_MHz": {"r²SCAN": 17.6, "LAK": 17.8, "HSE06": 18.1}, "η": {"r²SCAN": 0.38, "LAK": 0.38, "HSE06": 0.35}}], "other_atoms_within_4_Å": {"columns": "the atom (and its neighbours), its distance from the defect in Å, C_Q in MHz in the perfect film in r²SCAN, the same here in r²SCAN, LAK and HSE06, and η here in r²SCAN", "rows": ["Zn 63 (3 O and 1 H, was 4 O) 1.72 -19.2 17.4 17.4 -17.7 0.96", "O 106 (InGaZn2, was GaZn3) 2.51 2.28 -1.89 -1.79 -1.95 0.70", "Zn 60 (4 O) 2.67 -17.7 -19.8 -20.1 -20.5 0.76", "O 129 (InGaZn2) 2.74 1.52 1.23 1.14 1.30 0.85", "O 103 (Ga2Zn) 2.83 5.75 5.97 5.63 6.12 0.18", "O 113 (Ga3) 2.90 3.57 3.66 3.45 3.78 0.36", "O 94 (InGaZn) 2.98 5.27 4.96 4.55 5.20 0.38", "O 111 (InGaZn) 3.04 4.89 5.13 4.69 5.41 0.57", "O 81 (GaZn2) 3.11 5.52 5.25 4.91 5.43 0.40", "Ga 38 (4 O) 3.26 -11.7 10.0 10.1 10.6 0.73", "Ga 36 (4 O) 3.34 -14.7 -12.4 -12.4 -12.9 0.63", "Zn 67 (4 O) 3.50 27.0 31.5 32.1 31.8 0.43", "Zn 71 (4 O) 3.56 -21.6 -23.8 -24.0 -24.9 0.28", "O 90 (GaZn2) 3.58 5.15 5.49 5.10 5.67 0.34", "O 147 (In2Ga2) 3.59 2.37 2.58 2.46 2.71 0.22", "O 108 (InGa2Zn) 3.59 2.99 2.73 2.60 2.73 0.78", "Ga 43 (4 O) 3.61 22.3 24.9 24.9 25.8 0.59"]}, "run_times": ["r²SCAN ground state, with core levels and field gradients, in VASP, 2 runs (168 to 169 atoms): 476 to 1,881 s each on 16 vCPUs (Intel Xeon).", "LAK ground state, with core levels and field gradients, in VASP (169 atoms): 825 s on 16 vCPUs (Intel Xeon).", "HSE06 ground state, with core levels and field gradients, in VASP (169 atoms): 3,427 s on 16 vCPUs (Intel Xeon)."]}